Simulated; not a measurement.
{"formula": "FrCuCl4", "space_group": "C2/c", "property": "spin–orbit splittings at the band edges", "method": {"name": "r²SCAN with spin–orbit coupling", "program": "dft", "known_error": "In our tests on 11 semiconductors with no atom heavier than tellurium, r²SCAN's split-off energies were typically 5% under the measured ones (in Carrier and Wei, arXiv:cond-mat/0403409), while its gaps are usually too narrow, and its spin splittings have had only one test against measurement (Sakano et al., arXiv:1205.3005)."}, "notes": ["The bands, and so the gap, were made self-consistent with spin–orbit coupling, with no atom moved.", "The crystal has an inversion, which with time reversal keeps every level twofold, so no band's spins are split.", "Coordinates of k are in the reciprocal axes of the conventional cell.", "The remaining notes are on the crystal's structure and ground state.", "Nearly all the compounds of Fr from which the hull is built are copies of like elements' compounds, so a missing competing phase is likelier than usual.", "r²SCAN binds monovalent Cu in halides too weakly against divalent Cu and the metal, by 0.3 to 0.5 eV for each Cu atom in our tests against measurement. So it makes the real CuCl, CuBr and CuI unstable, and halides with less Cu too stable."], "caution": "The crystal's structure or ground state is in some doubt; see the notes after the results.", "values": {"r²SCAN_gap_without_the_coupling_eV": 0.81, "r²SCAN_gap_with_the_coupling_eV": 0.8, "valence_top_at": "near k = (1, 0.23, 0)", "conduction_bottom_at": "near k = (0.42, 0.01, −0.46)", "valence_spin_splitting_meV": 0, "valence_spin_splitting_coefficient_α_eV_Å": 0, "conduction_spin_splitting_meV": 0, "conduction_spin_splitting_coefficient_α_eV_Å": 0}, "structure": {"cell": {"a": 14.348, "b": 6.489, "c": 7.779, "beta": 106.31}, "sites": [["Fr", "4e", 0, 0.1793, 0.25], ["Cu", "4c", 0.25, 0.25, 0], ["Cl", "8f", 0.0978, 0.3265, 0.8965], ["Cl", "8f", 0.2124, 0.0238, 0.6285]], "relaxed_in": "r²SCAN+rVV10", "starting_structure": "a guess, made by putting other elements into another crystal's structure, with its cell estimated from like compounds, by learned potentials and a fit to DFT's volumes"}, "ground_state": {"method": "r²SCAN+rVV10", "program": "dft", "energy_above_hull_meV_per_atom": 34, "magnetic_order": "none"}, "notes_on_the_results": {"notes": ["Without the coupling, neither edge is a threefold level that lies clear of the other bands, so no split-off energy is given.", "The remaining notes are on the crystal's structure and ground state.", "The crystal's relaxation moved far from the starting structure.", "At its size, the gap in r²SCAN+rVV10 is typically 20 to 40% too narrow, by our tests, and can be under half the real one."]}, "run_times": {"this_property": ["r²SCAN single point, 2 runs (12 atoms): 22 s (30 k-points) and 50 s (120 k-points) on 4 vCPUs (Intel Xeon).", "r²SCAN single point with band energies, 2 runs (12 atoms, 72 k-points): 12 s (bands at 117 k-points) and 16 s (bands at 47 k-points) on 16 vCPUs.", "r²SCAN+SOC single point with band energies (12 atoms, 48 k-points, with a search for the band edges over many further k-points): 6.4 min on 16 vCPUs (AMD EPYC).", "Together these used 1.9 vCPU-hours."]}}